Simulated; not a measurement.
{"formula": "Ag2MnCr2Se6", "space_group": "C2/m", "property": "magnetic ground state among collinear orders", "method": {"name": "r²SCAN", "program": "dft", "known_error": "On insulators without a U in our tests, it told rightly whether a magnet has a net moment or is an antiferromagnet in 124 of 135, missed measured ordered moments by 0.4 μB on average, and gave an order to 9 of 22 that really have none. Its competing phases and elements may have used one too. Put on one zero, their energies agreed within 0.13 meV per atom in nine of ten, but about one magnetic run in fifty ended in another state."}, "notes": ["The moments are spins alone, and a site's is that within a sphere whose radius is about 0.4 of its atom's shortest bond.", "A label such as Se1 counts that element's sites, in the structure's order."], "caution": "Some of these results are doubtful; see the notes after them.", "values": {"magnetic_order": "antiferromagnetic", "kind_of_order_is_decided_in_this_method": true, "net_moment_μB_per_formula_unit": 0.0, "site_moments_μB": {"Mn": [3.43, -3.43], "Cr": [2.92, -2.92], "Se1": [0.11, -0.11], "Se2": [0.13, -0.13]}, "list_of_orders": [{"order": "the ground state's order (spins opposed in none of the Cr–Mn pairs at 3.66 Å, none of the Cr–Cr pairs at 3.66 Å and all of the Mn–Mn pairs at 6.92 Å)", "energy_meV_per_magnetic_atom": -3.2}, {"order": "parallel spins", "energy_meV_per_magnetic_atom": 0}, {"order": "spins opposed in none of the Cr–Mn pairs at 3.66 Å, half of the Cr–Cr pairs at 3.66 Å and half of the Mn–Mn pairs at 6.92 Å", "energy_meV_per_magnetic_atom": 14.4}, {"order": "spins opposed in all of the Cr–Mn pairs at 3.66 Å, all of the Cr–Cr pairs at 3.66 Å and none of the Mn–Mn pairs at 6.92 Å", "energy_meV_per_magnetic_atom": 29}, {"order": "Cr opposed to Mn (spins opposed in all of the Cr–Mn pairs at 3.66 Å, none of the Cr–Cr pairs at 3.66 Å and none of the Mn–Mn pairs at 6.92 Å)", "energy_meV_per_magnetic_atom": 47}]}, "structure": {"cell": {"a": 6.359, "b": 11.011, "c": 6.921, "beta": 77.66}, "sites": [["Ag", "4g", 0, 0.1407, 0], ["Mn", "2c", 0, 0, 0.5], ["Cr", "4h", 0, 0.3322, 0.5], ["Se", "4i", 0.2812, 0, 0.7033], ["Se", "8j", 0.2113, 0.1667, 0.2934]], "relaxed_in": "r²SCAN", "starting_structure": "a calculated one from the Alexandria database"}, "ground_state": {"method": "r²SCAN", "program": "dft", "energy_above_hull_meV_per_atom": 31}, "notes_on_the_results": {"notes": ["By their coarse meshes of k-points, the list's energies can be several meV off.", "The crystal's relaxation moved far from the starting structure.", "Spins are parallel out to 6.36 Å, and opposed in all of the Cr–Cr pairs at 6.92 Å and in all of the Mn–Mn pairs at 6.92 Å. The spins form alternating (001) layers, 6.8 Å apart.", "This is the lowest state found from 19 collinear starts. The list's distances and energies, per Mn or Cr atom, are from rougher runs with fewer k-points, on the structure relaxed from parallel spins. With the full k-points, and relaxed only where that promised a gain, this state lies 3.3 meV per Mn or Cr atom below parallel spins. Relaxing this order promised next to no gain, so its structure is the one to which the parallel start relaxed. The list leaves out further states, from +22 up.", "Calculated moments can open a gap as narrow as this crystal's in one that is really a metal, as r²SCAN's do in TaSe₂, though a real gap may also be wider."]}}